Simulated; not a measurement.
{"material": "amorphous SiO₂/largely crystalline HfO₂ with an oxide layer of 50% Be and 50% Ho, at 10.9×10¹⁴ cations/cm²", "family": "thinner and thicker dipole layers between amorphous silica and largely crystalline hafnia", "design": {"dopant": "Ho", "codopant": "Be", "share": 50, "cations": 12}, "added_cations_1e14_per_cm2": {"Be": 5.44, "Ho": 5.44}, "method": "Learned potentials made this structure. NEP89 quenched the two films, and PET-MAD relaxed them, and then, with every mass set to 25 u, melted the middle of the stack at 5000 K, held it at 3200 K for 4.5 ps, cooled it to 1400 K in 9 ps and then to 100 K, and relaxed it. r²SCAN in our DFT code at 500 eV (PAW, Γ point, dipole correction) then relaxed it for up to 12 steps, towards 0.12 eV/Å. Atoms tagged 0 stayed where the potentials put them, and those tagged 2 moved as one body. The undoped stacks' and crystalline oxides' values were calculated beforehand in our DFT code, with the same PAW files. A threshold shift is the vacuum step of a blank, which is the same stack with a layer of HfO₂, less this stack's. The learned potential is poor for open 4f shells, so it melted Y in place of Ho, and only the DFT relaxation tells the two apart. There Ho is trivalent, with its 4f electrons held in the core, so their levels are left out of the gap. The blank's layer has as many cations as this one. What HSE06 adds to the blank is taken from a blank with eight. No cell was tested for whether bonds still join the silica to the hafnia.", "check_against_measurements": "At this dose the method failed its check. With La, Al and Y, mean shifts from the blank were 0.37 V off, where predicting no shift gives 0.29, though the three came out in the measured order. From the stack with no layer, which wasn't the check's zero, they were 0.20 V off. The measured values were interpolated or scaled from other doses, and the other elements and quantities are unchecked at this one. No measured shift was compared for Be. No measured shift was compared for Ho.", "limits": "There is no silicon channel, gate metal or fixed charge, and the layer was put at the interface by hand. The potentials have no explicit long-range electrostatics. PET-MAD's energies favour large dipoles more than r²SCAN's do, so it probably exaggerates differences between layers. The slab's free faces can set its gap. The melt's height is fixed by an assumed volume for each oxide, which the added thickness mostly repeats.", "note": "This is one small glass. Its step scatters from glass to glass by 0.6 to 1.2 V, depending on the layer, so only the mean of many is a prediction. A state's shares are as our DFT code divides it among the atoms, and another division would give other shares.", "caution": "Some of these results are doubtful; see the notes after them.", "zero_of_the_shifts": "The blank only adds HfO₂ to HfO₂, which should shift nothing, yet its vacuum step lies 0.41 ± 0.05 V from that of the stack with no layer, for an unknown cause. So the zero of these shifts is unsure by about that much, and those from the blank were mostly more negative than the measured ones. This layer's mean shift is negative from the blank and positive from the stack with no layer, so the calculation doesn't show which way it moves a threshold.", "threshold_shift_of_all_cells_V": {"mean": -0.375, "standard_error": 0.075, "cells": 128, "mean_from_the_stack_with_no_layer": 0.035}, "r2SCAN": {"vacuum_step_hafnia_less_silica_eV": -1.443, "slab_gap_eV": 4.315, "highest_filled_state_shares": {"Si": 0.01, "O": 0.94, "Hf": 0.01, "Ho": 0.01, "Be": 0.04}, "lowest_empty_state_shares": {"Si": 0.0, "O": 0.4, "Hf": 0.57, "Ho": 0.02, "Be": 0.0}, "threshold_shift_V": -0.379, "largest_force_left_eV_per_angstrom": 0.072, "dopants": {"Be": {"effective_coordination_number": 3.37, "oxygen_bond_angstrom": 1.613, "share_of_its_oxygens_on_Si": 0.44, "share_of_its_oxygens_on_Hf": 0.44}, "Ho": {"effective_coordination_number": 5.51, "oxygen_bond_angstrom": 2.246, "share_of_its_oxygens_on_Si": 0.37, "share_of_its_oxygens_on_Hf": 0.56}}, "Si_O_Si_bridges": 42, "oxygens_on_one_Si": 12, "O_O_bonds": 0}, "structure_from_the_learned_potentials": {"cell_angstrom": [10.5, 10.5, 29.0], "elements": "Si Si Si O O O O O Si O O O O O O O O O Si O Si O O O Si O O O O O Si O Si O O Si Si O Si Si Si O O O Si O O O Si O O Si O Si Si O O O O O O O O Si O O O Si Si O Si Si Hf O O Hf Hf O Hf O O O O O O Hf O Hf O Hf Hf O O Hf Hf O O O O Hf O O Hf O O O O Hf Hf Hf O Hf O O O O O Hf O O O O O Hf O Hf Hf O Hf O O O Hf O Hf O O O O O Hf O O O Ho Ho Be O O O O O Be Be Be O Be O O Ho O O O Ho Ho Be O O O O Ho", "tags": "101000110010010110110100101010110101100011110110011011010001100101011000122122212221121222221212122211121121112211112121112121221111222221211121111111111111111111111111111", "positions_angstrom": [[5.869, 3.61, 13.825], [5.356, 6.507, 5.735], [5.538, 1.574, 9.054], [4.18, 5.397, 5.574], [1.628, 4.806, 5.502], [1.114, 8.47, 7.669], [4.897, 2.492, 10.207], [7.056, 3.835, 10.85], [8.049, 5.33, 5.947], [6.78, 2.412, 8.4], [7.898, 10.123, 13.378], [6.089, 2.103, 5.883], [2.906, 4.525, 7.798], [1.672, 0.181, 12.212], [0.042, 10.028, 5.87], [4.619, 3.449, 14.913], [5.05, 3.965, 12.412], [6.75, 5.894, 5.142], [3.158, 5.487, 9.107], [6.849, 4.892, 14.198], [1.043, 8.726, 6.077], [5.493, 8.111, 9.645], [2.514, 9.02, 5.518], [9.442, 9.755, 8.203], [0.051, 2.003, 9.333], [4.476, 9.098, 7.421], [9.374, 4.754, 14.023], [7.927, 3.803, 6.455], [1.171, 4.237, 15.331], [8.487, 1.21, 6.652], [8.55, 3.971, 10.253], [10.195, 0.88, 10.454], [0.017, 8.71, 8.827], [6.594, 3.168, 16.549], [3.513, 2.834, 5.861], [0.515, 10.241, 11.229], [8.385, 8.962, 12.33], [0.571, 7.324, 5.416], [4.574, 1.642, 6.234], [4.758, 7.742, 8.255], [4.569, 9.218, 13.406], [9.153, 2.816, 9.268], [5.994, 0.179, 9.707], [5.34, 9.42, 11.988], [0.358, 5.767, 5.855], [1.182, 2.932, 10.096], [0.942, 9.208, 10.056], [5.62, 6.753, 7.318], [9.351, 6.058, 8.381], [1.884, 5.367, 10.18], [8.421, 5.266, 9.373], [4.083, 9.208, 5.84], [4.53, 5.034, 9.957], [0.958, 4.288, 11.034], [9.804, 0.37, 7.074], [9.776, 7.355, 9.238], [4.896, 7.964, 5.116], [0.142, 5.61, 7.476], [4.504, 1.344, 7.839], [7.657, 9.042, 10.892], [9.827, 4.369, 11.198], [0.369, 1.413, 7.779], [4.37, 0.25, 5.416], [5.392, 3.902, 10.839], [9.456, 5.36, 5.12], [1.314, 4.398, 12.659], [3.315, 7.041, 8.421], [0.493, 4.969, 14.05], [6.084, 9.315, 10.56], [8.207, 6.273, 7.267], [3.06, 4.377, 6.175], [7.349, 2.369, 6.864], [6.354, 7.512, 18.692], [9.905, 5.2, 23.828], [6.409, 8.007, 23.883], [8.061, 10.142, 19.781], [1.159, 9.158, 23.452], [9.907, 10.45, 23.829], [8.156, 3.907, 23.457], [0.962, 3.511, 17.972], [1.157, 7.688, 22.062], [1.156, 5.164, 21.87], [2.906, 5.2, 23.824], [2.702, 8.827, 16.498], [8.415, 3.479, 18.187], [2.907, 1.324, 22.354], [10.031, 8.485, 16.127], [8.159, 9.157, 23.457], [6.404, 2.757, 23.884], [6.406, 1.321, 22.359], [1.156, 3.908, 23.452], [8.155, 2.436, 22.07], [2.673, 1.098, 16.27], [2.908, 6.574, 22.354], [8.278, 4.848, 19.774], [4.665, 10.413, 21.871], [1.12, 0.673, 18.395], [2.908, 8.01, 23.879], [4.662, 5.164, 21.872], [4.657, 3.908, 23.454], [2.896, 6.33, 20.196], [3.005, 0.977, 20.212], [1.104, 9.867, 19.886], [8.158, 7.687, 22.068], [9.707, 8.961, 19.859], [7.932, 8.692, 17.953], [8.156, 5.161, 21.874], [2.981, 7.598, 18.198], [9.636, 7.513, 18.198], [0.964, 10.071, 16.59], [4.66, 7.688, 22.066], [9.905, 1.322, 22.356], [6.391, 8.998, 20.09], [0.991, 8.461, 18.287], [6.719, 2.232, 13.713], [6.384, 6.301, 20.284], [8.156, 10.412, 21.874], [6.41, 2.416, 18.421], [6.406, 5.198, 23.831], [9.823, 0.996, 20.212], [4.578, 3.602, 17.878], [9.869, 1.095, 16.667], [1.155, 10.413, 21.87], [9.968, 2.193, 18.558], [9.91, 8.009, 23.88], [4.669, 10.222, 19.764], [4.661, 9.158, 23.454], [1.155, 2.437, 22.063], [1.265, 4.911, 19.676], [4.862, 0.978, 18.114], [6.39, 1.073, 20.224], [10.02, 3.741, 20.061], [6.408, 6.571, 22.358], [4.658, 2.438, 22.064], [9.906, 6.573, 22.355], [6.408, 10.448, 23.832], [2.908, 10.45, 23.822], [6.385, 3.843, 19.818], [2.905, 2.76, 23.878], [3.343, 8.215, 13.218], [4.561, 4.938, 19.697], [2.904, 3.768, 19.92], [9.907, 2.759, 23.881], [10.191, 5.891, 16.854], [2.38, 1.517, 14.136], [4.478, 10.201, 16.231], [5.113, 3.55, 16.356], [8.176, 7.561, 13.111], [1.952, 5.82, 17.88], [4.04, 0.178, 13.999], [7.973, 0.981, 18.221], [4.873, 8.845, 18.027], [9.987, 6.909, 15.584], [1.026, 4.906, 16.834], [7.268, 0.908, 14.171], [4.715, 6.345, 18.225], [8.114, 5.954, 13.888], [9.949, 6.288, 19.918], [7.89, 6.127, 18.185], [8.256, 4.592, 16.125], [2.967, 8.974, 19.758], [0.557, 6.621, 14.306], [8.335, 6.641, 15.366], [1.342, 8.576, 13.574], [7.693, 8.709, 15.158], [8.364, 0.784, 16.697], [5.529, 8.784, 14.684], [1.018, 10.393, 14.658], [7.297, 0.378, 15.693], [10.016, 9.237, 12.14], [2.867, 2.209, 18.3]]}, "structure_after_r2SCAN": {"cell_angstrom": [10.5, 10.5, 29.0], "elements": "Si Si Si O O O O O Si O O O O O O O O O Si O Si O O O Si O O O O O Si O Si O O Si Si O Si Si Si O O O Si O O O Si O O Si O Si Si O O O O O O O O Si O O O Si Si O Si Si Hf O O Hf Hf O Hf O O O O O O Hf O Hf O Hf Hf O O Hf Hf O O O O Hf O O Hf O O O O Hf Hf Hf O Hf O O O O O Hf O O O O O Hf O Hf Hf O Hf O O O Hf O Hf O O O O O Hf O O O Ho Ho Be O O O O O Be Be Be O Be O O Ho O O O Ho Ho Be O O O O Ho", "tags": "101000110010010110110100101010110101100011110110011011010001100101011000122122212221121222221212122211121121112211112121112121221111222221211121111111111111111111111111111", "positions_angstrom": [[5.888, 3.461, 13.726], [5.356, 6.507, 5.735], [5.55, 1.554, 9.044], [4.18, 5.397, 5.574], [1.628, 4.806, 5.502], [1.114, 8.47, 7.669], [4.911, 2.459, 10.204], [7.068, 3.826, 10.829], [8.049, 5.33, 5.947], [6.78, 2.412, 8.4], [7.948, 10.002, 13.282], [6.089, 2.103, 5.883], [2.906, 4.525, 7.798], [1.75, 0.207, 12.12], [0.042, 10.028, 5.87], [4.626, 3.253, 14.787], [5.051, 3.923, 12.364], [6.75, 5.894, 5.142], [3.178, 5.486, 9.094], [6.894, 4.722, 14.114], [1.043, 8.726, 6.077], [5.538, 8.083, 9.615], [2.514, 9.02, 5.518], [9.442, 9.755, 8.203], [0.05, 1.99, 9.315], [4.476, 9.098, 7.421], [9.424, 4.579, 13.932], [7.927, 3.803, 6.455], [1.251, 4.044, 15.187], [8.487, 1.21, 6.652], [8.56, 3.959, 10.232], [10.208, 0.884, 10.46], [0.017, 8.71, 8.827], [6.616, 3.023, 16.385], [3.513, 2.834, 5.861], [0.563, 10.244, 11.194], [8.462, 8.874, 12.225], [0.571, 7.324, 5.416], [4.574, 1.642, 6.234], [4.758, 7.742, 8.255], [4.623, 9.057, 13.27], [9.149, 2.795, 9.26], [6.05, 0.158, 9.657], [5.453, 9.361, 11.916], [0.358, 5.767, 5.855], [1.208, 2.918, 10.008], [0.982, 9.221, 10.017], [5.62, 6.753, 7.318], [9.351, 6.058, 8.381], [1.905, 5.366, 10.162], [8.422, 5.256, 9.361], [4.083, 9.208, 5.84], [4.551, 5.016, 9.922], [0.99, 4.246, 10.962], [9.804, 0.37, 7.074], [9.786, 7.351, 9.246], [4.896, 7.964, 5.116], [0.142, 5.61, 7.476], [4.504, 1.344, 7.839], [7.754, 9.006, 10.779], [9.865, 4.365, 11.14], [0.369, 1.413, 7.779], [4.37, 0.25, 5.416], [5.404, 3.883, 10.803], [9.456, 5.36, 5.12], [1.366, 4.252, 12.567], [3.315, 7.041, 8.421], [0.542, 4.791, 13.943], [6.176, 9.287, 10.486], [8.207, 6.273, 7.267], [3.06, 4.377, 6.175], [7.349, 2.369, 6.864], [6.379, 7.267, 18.482], [9.941, 4.934, 23.611], [6.444, 7.741, 23.666], [8.086, 9.895, 19.57], [1.194, 8.892, 23.235], [9.943, 10.184, 23.612], [8.192, 3.642, 23.24], [1.004, 3.264, 17.779], [1.193, 7.422, 21.845], [1.191, 4.898, 21.653], [2.942, 4.935, 23.606], [2.741, 8.592, 16.302], [8.474, 3.244, 17.984], [2.943, 1.059, 22.136], [10.068, 8.281, 15.954], [8.195, 8.891, 23.24], [6.44, 2.492, 23.667], [6.442, 1.055, 22.142], [1.192, 3.642, 23.234], [8.19, 2.171, 21.853], [2.698, 0.856, 16.122], [2.944, 6.308, 22.136], [8.316, 4.599, 19.56], [4.701, 10.148, 21.654], [1.154, 0.439, 18.211], [2.944, 7.745, 23.662], [4.698, 4.899, 21.655], [4.693, 3.642, 23.237], [2.933, 6.078, 19.986], [3.046, 0.724, 19.996], [1.136, 9.609, 19.678], [8.193, 7.421, 21.85], [9.728, 8.711, 19.632], [7.947, 8.461, 17.728], [8.192, 4.895, 21.656], [3.017, 7.352, 17.994], [9.664, 7.29, 17.991], [1.004, 9.844, 16.405], [4.695, 7.423, 21.848], [9.94, 1.056, 22.139], [6.426, 8.744, 19.883], [1.033, 8.205, 18.099], [6.716, 2.074, 13.55], [6.428, 6.049, 20.063], [8.192, 10.146, 21.657], [6.444, 2.175, 18.213], [6.442, 4.932, 23.614], [9.858, 0.737, 20.008], [4.586, 3.357, 17.714], [9.899, 0.844, 16.462], [1.191, 10.148, 21.652], [10.014, 1.952, 18.371], [9.946, 7.744, 23.663], [4.7, 9.97, 19.554], [4.696, 8.892, 23.237], [1.19, 2.171, 21.845], [1.298, 4.66, 19.475], [4.889, 0.741, 17.912], [6.421, 0.824, 20.01], [10.057, 3.48, 19.877], [6.444, 6.306, 22.14], [4.693, 2.173, 21.847], [9.942, 6.307, 22.138], [6.443, 10.182, 23.615], [2.944, 10.185, 23.605], [6.425, 3.592, 19.606], [2.941, 2.494, 23.66], [3.389, 8.088, 12.982], [4.585, 4.682, 19.481], [2.927, 3.514, 19.729], [9.943, 2.494, 23.664], [10.23, 5.674, 16.667], [2.444, 1.315, 14.002], [4.489, 9.963, 16.075], [5.127, 3.36, 16.213], [8.254, 7.455, 12.973], [1.992, 5.574, 17.688], [4.097, -0.002, 13.894], [8.021, 0.757, 18.035], [4.895, 8.6, 17.833], [10.016, 6.725, 15.408], [1.07, 4.678, 16.664], [7.259, 0.757, 14.05], [4.753, 6.091, 18.011], [8.156, 5.772, 13.78], [9.974, 6.036, 19.701], [7.912, 5.874, 17.96], [8.272, 4.451, 16.01], [3.003, 8.722, 19.557], [0.604, 6.446, 14.163], [8.367, 6.489, 15.219], [1.393, 8.348, 13.399], [7.712, 8.544, 15.005], [8.392, 0.575, 16.516], [5.564, 8.572, 14.542], [1.113, 10.137, 14.481], [7.268, 0.208, 15.562], [10.094, 9.19, 12.085], [2.897, 1.958, 18.119]]}, "notes_on_the_results": {"known_limit": "Where our DFT code holds a lanthanide's 4f shell in the core, it uses pslibrary's PAW files with an added f projector. That projector was set by agreement with VASP, so a repeat in VASP isn't wholly independent. "}, "run_times": ["melt and quench of 2 cells with the learned potential PET-MAD, 64 runs (171 atoms): 2,297 to 5,352 s each on 4 vCPUs (AMD EPYC, Intel Xeon).", "r²SCAN relaxation in our DFT code, 128 runs (171 atoms): 134 to 730 s each on 16 vCPUs (AMD EPYC, Intel Xeon).", "HSE06 single point in our DFT code, 4 runs (171 atoms): 404 to 484 s each on 16 vCPUs (AMD EPYC)."]}